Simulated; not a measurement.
{"material": "amorphous Si₆₇Al₂₈Sr₅ oxynitride with 56% N", "family": "silicate glasses and oxynitrides", "design": {"base": "Si", "second": "Al", "second_percent": 28, "third": "Sr", "third_percent": 5, "fourth": null, "fourth_percent": 0, "nitrogen": 56}, "nominal_atomic_percent": {"Al": 11.6, "N": 32.8, "O": 25.77, "Si": 27.75, "Sr": 2.07}, "method": "One cell of this glass, which learned potentials quenched from the melt and DFT then relaxed. One cell's values scatter about the glass's. Springs kept the hot anions from pairing. So fast a quench leaves more disorder than a real glass has, and the composition may really crystallise or unmix. VASP then calculated the cells in r²SCAN+rVV10 at one k-point, without spin. A cell counts as relaxed if no force is over 0.15 eV/Å. A learned potential proposes how the ions follow a strain or a field, and directions in which it slides are pinned. That can leave one cell's modulus a fifth too high. The moduli are Voigt's averages, an upper bound. Neighbours are counted within 1.32 times the cation's usual distance to its three nearest anions, and their means are over the cations. The mean bond length averages each kind of bond's median. The formation energy is from the elements' crystals and molecules, whose runs had their own cutoff and k-meshes, with no correction. The electrons' responses are plain r²SCAN's. The spectrum is of independent electrons on a finer mesh, with the empty bands raised by HSE06's shift. Tauc's line is fitted where α is 30,000 to 200,000 per cm, and no gap is given where it ends well below the cells' lowest transitions. The index is at 633 nm, from ε∞ in a finite field, with that spectrum's dispersion.", "check_against_measurements": {"summary": "Against measurements on dense films and bulk glasses of oxides and oxynitrides, this method's mean error, and its root-mean-square error in a change, were: density 1% low and 5% (45 cases); Young's modulus 18% low and 21% (29 cases); index 1% high and 3% (34 cases); dielectric constant κ 3% low and 37% (76 cases); Tauc gap 13% low and 23% (31 cases, and 1 with no value). Over amorphous materials of all sorts, they were 1% high and 2% for 50 bond lengths, and 1% high and 13% for 53 coordination numbers. No formation energy or thermal conductivity was compared.", "properties": {"density": {"bar": "met", "least_change_taken_as_resolved": "12%"}, "Young's modulus": {"bar": "missed, with an error in a change of 21% (23% among films), against a bar of 11% and 64% for predicting no change", "least_change_taken_as_resolved": "26%"}, "refractive index": {"bar": "missed, with an error in a change of 4.1% among films, against a bar of 3.5% and 19% for predicting no change", "least_change_taken_as_resolved": "7%"}, "dielectric constant κ": {"bar": "missed, with an error in a change of 37% (45% among films), against a bar of 15% and 90% for predicting no change", "least_change_taken_as_resolved": "57%"}, "Tauc gap": {"bar": "missed, with an error in a change of 23%, against a bar of 9% and 39% for predicting no change", "least_change_taken_as_resolved": "26%"}, "mean bond length": {"bar": "missed, with an error in a change of 2.7% among films, against a bar of 2% and 22% for predicting no change", "least_change_taken_as_resolved": "4%"}, "mean coordination number": {"bar": "missed, with an error in a change of 13% (15% among films), against a bar of 10% and 69% for predicting no change", "least_change_taken_as_resolved": "17%"}}}, "atoms_in_the_cell": {"Al": 12, "N": 34, "O": 27, "Si": 29, "Sr": 2}, "density_g_per_cm3": 2.985, "youngs_modulus_gpa": 162.434, "mean_coordination": 4.186, "mean_bond_length_angstrom": 1.841, "formation_energy_ev_per_atom": -1.925, "static_dielectric_constant": 8.586, "refractive_index": 1.838, "tauc_gap_ev": 4.852, "bulk_modulus_gpa": 100.412, "shear_modulus_gpa": 66.009, "electronic_dielectric_constant": 3.301, "hse06_gap_between_levels_at_gamma_ev": 4.593, "failures": [], "structure_from_the_learned_potential": {"cubic_cell_side_angstrom": 10.736, "positions_angstrom": {"Al": [[6.898, 9.167, 9.841], [8.431, 4.246, 9.55], [1.539, 9.115, 9.815], [10.314, 9.47, 4.74], [7.076, 4.533, 3.87], [9.008, 5.16, 6.591], [1.62, 5.479, 6.649], [2.895, 4.269, 9.83], [5.24, 9.327, 7.249], [3.492, 7.246, 8.271], [8.171, 8.107, 7.084], [0.53, 7.132, 2.933]], "N": [[8.54, 4.94, 4.751], [5.184, 6.63, 7.649], [4.287, 2.613, 6.75], [10.224, 0.612, 4.638], [4.317, 9.119, 3.861], [6.355, 2.423, 0.618], [0.912, 9.617, 8.142], [6.556, 8.57, 6.257], [4.435, 7.102, 2.009], [6.022, 7.727, 10.683], [9.912, 2.632, 6.702], [9.149, 0.352, 7.914], [1.819, 0.067, 10.565], [3.03, 7.759, 10.178], [1.694, 3.868, 7.665], [9.643, 4.663, 8.297], [9.831, 0.282, 10.714], [5.698, 3.916, 4.875], [8.632, 8.919, 1.066], [10.336, 3.016, 3.979], [8.368, 0.911, 2.318], [6.748, 5.087, 9.76], [1.083, 8.654, 3.861], [7.14, 0.081, 10.648], [9.641, 8.826, 6.34], [2.852, 0.723, 8.096], [8.735, 8.601, 8.93], [0.489, 1.468, 2.075], [5.304, 6.51, 4.726], [6.428, 5.316, 1.677], [8.156, 2.305, 9.059], [0.325, 2.1, 9.172], [0.324, 7.886, 10.461], [2.985, 4.74, 5.572]], "O": [[2.717, 2.579, 10.205], [1.678, 6.697, 1.688], [5.607, 9.584, 8.852], [3.994, 4.718, 3.089], [7.691, 6.406, 6.778], [7.152, 2.004, 6.346], [5.469, 1.585, 8.881], [4.122, 4.717, 8.758], [4.412, 9.641, 1.122], [2.847, 0.099, 3.059], [8.651, 3.935, 0.568], [1.98, 6.769, 7.654], [9.487, 7.076, 2.719], [7.179, 3.129, 2.739], [8.541, 6.578, 0.071], [6.429, 4.146, 7.466], [8.842, 9.321, 3.763], [3.498, 8.879, 7.436], [6.788, 8.089, 3.036], [1.705, 2.222, 5.584], [3.816, 4.738, 0.603], [1.499, 5.258, 10.273], [5.598, 0.688, 2.755], [0.49, 5.421, 3.434], [10.728, 5.267, 5.868], [5.071, 0.184, 6.578], [2.24, 10.189, 5.637]], "Si": [[9.604, 1.227, 9.34], [2.722, 3.252, 6.409], [7.153, 3.843, 1.12], [0.091, 3.431, 8.025], [10.151, 4.679, 4.358], [9.94, 1.503, 3.156], [0.565, 0.56, 0.77], [4.443, 8.078, 0.556], [4.438, 1.205, 7.668], [4.374, 4.982, 4.673], [9.971, 9.562, 7.806], [8.479, 10.598, 0.912], [2.5, 9.561, 4.134], [6.698, 1.546, 9.913], [4.325, 10.319, 2.593], [8.498, 1.832, 7.303], [5.618, 5.173, 8.478], [0.088, 2.045, 5.348], [1.583, 6.773, 0.096], [6.797, 1.609, 2.078], [5.859, 3.146, 6.328], [5.217, 7.702, 3.435], [6.914, 6.33, 0.184], [2.293, 10.03, 7.249], [9.37, 7.959, 10.462], [6.101, 6.943, 6.258], [4.624, 5.431, 1.762], [1.96, 1.388, 9.435], [8.415, 8.25, 2.656]], "Sr": [[1.669, 3.854, 2.013], [7.021, 10.508, 4.835]]}}, "structure_relaxed_by_dft": {"cubic_cell_side_angstrom": 10.731, "positions_angstrom": {"Al": [[6.954, 9.171, 9.854], [8.396, 4.273, 9.538], [1.565, 9.124, 9.854], [10.311, 9.449, 4.746], [7.061, 4.472, 3.951], [9.031, 5.211, 6.612], [1.623, 5.482, 6.612], [2.86, 4.3, 9.773], [5.257, 9.272, 7.177], [3.5, 7.116, 8.27], [8.144, 8.15, 7.083], [0.526, 7.1, 2.941]], "N": [[8.525, 4.951, 4.787], [5.226, 6.724, 7.541], [4.248, 2.606, 6.814], [10.206, 0.595, 4.655], [4.3, 9.06, 3.853], [6.348, 2.44, 0.618], [0.914, 9.594, 8.18], [6.585, 8.578, 6.116], [4.418, 7.073, 1.987], [5.998, 7.753, 10.65], [9.919, 2.62, 6.735], [9.152, 0.354, 7.94], [1.839, 0.09, 10.594], [3.012, 7.757, 10.19], [1.708, 3.896, 7.683], [9.635, 4.671, 8.304], [9.832, 0.304, 0.01], [5.655, 3.81, 4.865], [8.622, 8.911, 1.06], [10.291, 3.002, 4.01], [8.359, 0.911, 2.342], [6.732, 5.154, 9.676], [1.073, 8.627, 3.858], [7.125, 0.095, 10.695], [9.638, 8.836, 6.354], [2.856, 0.667, 8.107], [8.761, 8.602, 8.939], [0.486, 1.478, 2.104], [5.365, 6.426, 4.653], [6.398, 5.32, 1.604], [8.15, 2.308, 9.08], [0.346, 2.106, 9.195], [0.332, 7.902, 10.505], [2.985, 4.716, 5.554]], "O": [[2.798, 2.596, 10.092], [1.683, 6.647, 1.708], [5.878, 9.644, 8.676], [4.003, 4.675, 3.059], [7.715, 6.433, 6.786], [7.142, 2.007, 6.388], [5.474, 1.569, 8.872], [4.015, 5.158, 8.814], [4.391, 9.629, 1.132], [2.843, 0.087, 3.099], [8.627, 3.959, 0.555], [1.972, 6.817, 7.557], [9.486, 7.051, 2.706], [7.166, 3.129, 2.748], [8.521, 6.587, 0.064], [6.315, 4.173, 7.462], [8.844, 9.296, 3.758], [3.536, 8.846, 7.514], [6.781, 8.078, 2.988], [1.683, 2.205, 5.617], [3.782, 4.692, 0.586], [1.467, 5.262, 10.267], [5.585, 0.672, 2.755], [0.481, 5.394, 3.445], [10.727, 5.252, 5.872], [5.032, 0.162, 6.536], [2.247, 10.114, 5.667]], "Si": [[9.615, 1.231, 9.36], [2.704, 3.239, 6.415], [7.153, 3.842, 1.161], [0.1, 3.446, 8.048], [10.126, 4.664, 4.369], [9.928, 1.497, 3.178], [0.577, 0.595, 0.784], [4.423, 8.067, 0.558], [4.43, 1.16, 7.67], [4.376, 4.926, 4.645], [9.979, 9.552, 7.827], [8.483, 10.595, 0.937], [2.497, 9.517, 4.151], [6.692, 1.545, 9.917], [4.314, 10.292, 2.614], [8.498, 1.834, 7.334], [5.601, 5.302, 8.425], [0.066, 2.03, 5.372], [1.578, 6.77, 0.117], [6.784, 1.583, 2.053], [5.814, 3.115, 6.354], [5.225, 7.663, 3.4], [6.889, 6.343, 0.149], [2.31, 9.958, 7.281], [9.377, 7.954, 10.467], [6.156, 6.954, 6.159], [4.611, 5.403, 1.723], [1.984, 1.379, 9.428], [8.412, 8.229, 2.647]], "Sr": [[1.684, 3.864, 2.023], [7.067, 10.569, 4.831]]}}, "run_times": ["melt and quench on the learned potential PET-MAD-S 1.6 (with VASP's single points, to correct its pressure), 6 runs (103 to 104 atoms): 7,622 to 8,171 s each on 4 vCPUs (AMD EPYC).", "r²SCAN+rVV10 relaxation in VASP, 6 runs (103 to 104 atoms): 220 to 511 s each on 16 vCPUs (AMD EPYC, Intel Xeon).", "r²SCAN response to a field in VASP, 4 runs (103 to 104 atoms): 486 to 1,069 s each on 16 vCPUs (AMD EPYC, Intel Xeon).", "r²SCAN+rVV10 force constants in VASP, 4 runs (103 to 104 atoms): 587 to 1,025 s each on 16 vCPUs (AMD EPYC, Intel Xeon).", "r²SCAN+rVV10 elastic constants in VASP, 6 runs (103 to 104 atoms): 583 to 1,051 s each on 16 vCPUs (AMD EPYC, Intel Xeon).", "HSE06 levels in VASP, 4 runs (103 to 104 atoms): 94 to 164 s each on 16 vCPUs (AMD EPYC, Intel Xeon).", "r²SCAN optical spectrum in VASP, 4 runs (103 to 104 atoms): 322 to 1,083 s each on 16 vCPUs (AMD EPYC, Intel Xeon)."]}